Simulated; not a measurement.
{"formula": "BiAsO4", "space_group": "P2_1/c", "property": "point defect", "of": {"defect": "Pr on Bi's site"}, "method": {"name": "r²SCAN supercell at one k-point, searched from several starting structures in PBEsol, corrected for its size, and set against HSE06's band edges, with the 4f electrons of Pr held in the core, as many as Pr³⁺ has", "program": "VASP 6.6.1, with our DFT code for the band edges and the permittivity, and pydefect 0.10.1 for the correction", "known_error": "This sort of defect wasn't checked systematically, but donors' levels deeper than 0.1 eV were 0.4 eV from measured ones on average, and anion vacancies' 0.6 eV; any level at which the 4f shell of Pr gains or loses an electron is missing, and so is any charge that needs one; formation energies were 0.5 eV off for Schottky and Frenkel pairs, nearly all in halides, and a like calculation of neutral oxygen vacancies was 0.8 eV off."}, "notes": ["Charges from +2 to −2 were calculated, in a supercell of 72 atoms whose images lie 9.9 Å apart. There, at one mean-value k-point, away from Γ, VASP relaxed 17 defect structures with PBEsol, and then, with r²SCAN, the best at each charge that the defect held. A relaxation stops, often at its first step in the second functional, once it is predicted to gain under 4 meV more in the first or 8 meV in the second, and that gain is counted. One that runs out of steps may have up to 50 meV left. The size correction (after Kumagai and Oba) uses a static permittivity of 23 to 73 by axis.", "The competing phases have Pr only as trivalent, so a real phase with another valence could raise the defect's least cost.", "The 4f electrons of Pr are held in the core, so any band edge, level or trapping that they would bring is left out.", "O₂ is taken as no richer than at 1000 K and 1 bar, and all else is at 0 K.", "An electron that might trap itself beside it wasn't sought. Only the nearest neighbours are listed, so longer bonds may be left out. In such a compound of Bi, HSE06's gap may be too wide as well as too narrow, and the levels' depths err with it. The edges' error also passes into the formation energies of charged states, and of those with a shallow or localised carrier.", "The remaining notes are on the crystal's structure and ground state.", "With spin–orbit coupling a gap in r²SCAN is usually too narrow, so it needn't be nearer the real one than the gap without."], "caution": "Some of these results are doubtful; see the notes after them.", "structure": {"cell": {"a": 6.744, "b": 7.206, "c": 8.301, "beta": 126.66}, "sites": [["Bi", "4e", 0.1971, 0.1323, 0.2824], ["As", "4e", 0.3137, 0.6636, 0.202], ["O", "4e", 0.1347, 0.6433, 0.6124], ["O", "4e", 0.1629, 0.5035, 0.2372], ["O", "4e", 0.3599, 0.6018, 0.0267], ["O", "4e", 0.3878, 0.2076, 0.1084]], "relaxed_in": "r²SCAN", "starting_structure": "a measured one from the Crystallography Open Database"}, "values": {"host_band_gap_eV": 4.82, "stable_charges": [0], "transition_levels": [], "formation_energy_with_fermi_level_at_valence_band_top_eV": {"0": 0.02}, "formation_energy_with_fermi_level_in_mid_gap_eV": 0.02, "growth_for_these_energies": {"favours_the_defect": "most", "chemical_potentials_from_elements_at_0_K_eV": {"Pr": -8.32, "Bi": -1.56}, "in_equilibrium_with": ["solid PrAsO₄ from the Materials Project"]}}, "ground_state": {"method": "r²SCAN", "program": "our DFT code", "energy_above_hull_meV_per_atom": 0, "magnetic_order": "none"}, "notes_on_the_results": {"notes": ["Aligned by the mean electrostatic potential, HSE06's valence-band top lies 0.63 eV below r²SCAN's, and its conduction-band bottom 0.27 eV above r²SCAN's, whose gap is 3.92 eV with the supercell's settings. These values leave out spin–orbit coupling, which narrows the ground state's gap by 0.48 eV. Unless it is said below, a deep level stays put while those edges move, so its depth changes by that edge's shift.", "At a charge of 0, it has 8 O at 2.46 to 2.58 Å, where Bi had 8 O at 2.32 to 2.69 Å. At a charge of +1 the defect has the localised hole. 76% of its orbital is on one O, with 6% on another O nearby. The first O's bond to As, of 1.69 Å, lengthens by 0.08 Å, its bond to Bi, of 2.47 Å, lengthens by 0.19 Å, and its bond to Pr, of 2.54 Å, lengthens by 0.19 Å.", "At a charge of +2 it or the atoms near it can rearrange, but the best such structure that was found misses being stable by 0.10 eV where it comes nearest: it has 9 O at 2.37 to 2.72 Å, where Bi had 8 O at 2.32 to 2.69 Å, and lies 0.4 Å off the site, and one O atom has moved 1.2 Å off its site, and two O have formed a bond of 1.49 Å.", "The following capture's numbers are only for information, and aren't settled, since the energy of one of its two charges isn't. At a charge of +1 the defect can capture an electron from the conduction-band bottom, which frees 4.27 eV. The atoms then move, by 4.3 amu^½ Å in mass-weighted distance, and give 1.19 eV to phonons, so the emission peaks at 3.08 eV. Of that relaxation, 0.35 eV is the correction for the cell's size, mostly for the ions' polarisation beyond it. The motion and its forces are only those within the cell. By the forces that set off that motion, the phonons' mean energy is 56 meV, and so the Huang–Rhys factor is 21. That makes the band 0.61 eV wide at half its height in the cold, and 0.68 eV at 300 K. The two states' parabolas cross 2.0 eV up, which is the classical barrier to capture without light. Any error in HSE06's gap passes into these energies.", "A hole traps itself beside it by 0.55 eV, and in the perfect crystal by 0.53 eV, so the defect hardly binds it, and the energy and levels at a charge of +1 aren't counted.", "These numbers aren't settled, and are only for information. With the Fermi level at the valence-band top, the formation energy came out at −0.43 eV at a charge of +2 and −0.53 eV at +1. A localised carrier's energy is from an orbital of the distorted cell without it, and moves with its band edge from r²SCAN to HSE06. Counted from the valence-band top, the runs put the level (+1/0) at 0.55 eV.", "Another form of this crystal is 1 meV per atom lower, so this one may be unstable to a distortion that this supercell can't hold.", "The remaining notes are on the crystal's structure and ground state.", "Without spin–orbit coupling, a wide gap in r²SCAN of an oxide of Bi is typically within about 10% of the measured edge of absorption."]}, "run_times": {"this_property": ["Our DFT code, r²SCAN single point (24 atoms, 36 k-points): 14 s on 4 vCPUs (AMD EPYC).", "Our DFT code, HSE06 single point with band energies (24 atoms, 20 k-points, bands at 5 k-points): 2.2 min on 16 vCPUs (AMD EPYC).", "Our DFT code, r²SCAN single point with band energies (24 atoms, 60 k-points, bands at 4 k-points): 23 s on 4 vCPUs (AMD EPYC).", "Our DFT code, r²SCAN DFPT Γ-point phonons, permittivity and Born charges with their ground state (24 atoms, 36 k-points, further k-points of its own for the field's response): 76 s on 16 vCPUs (AMD EPYC).", "pydefect, finite-size charge corrections, 21 runs: 2 to 5 s each on 4 vCPUs (AMD EPYC), summing to 58 s.", "Its runs, timed or not, include those on the perfect crystal, and any on an element, but not those behind its hull of competing phases."]}}